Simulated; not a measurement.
{"formula": "CaAgAl", "space_group": "Imma", "property": "relaxed structure and formation energy", "method": {"name": "r²SCAN", "program": "dft", "known_error": "On alloys and other crystals with few anions or none in our tests, it missed measured formation enthalpies by 0.05 eV per atom and volumes by 1.5% on average. Its competing phases and elements may have used any of our builds. Put on one zero, their energies agreed within 0.13 meV per atom in nine of ten, but about one magnetic run in fifty ended in another state."}, "notes": ["A learned potential took the relaxation's first steps, and DFT finished it. No distortion of lower symmetry was looked for, except any that an order of spins or orbitals brings, so the crystal may be unstable against one.", "The hull is built from a list of measured and predicted phases of these elements, in the same method. Most of those were relaxed by a learned potential and then loosely by DFT, which in a few left the potential's cell as it was.", "In our tests the cohesive energies of 22 transition metals missed by 0.4 eV per atom on average, and a compound carries its elements' errors in proportion.", "The states at the Fermi level are averaged over about 0.1 eV.", "The formation energy is relative to fcc Ca, fcc Ag and fcc Al."], "values": {"formation_energy_eV_per_atom": -0.344, "energy_above_hull_meV_per_atom": 0, "cohesive_energy_eV_per_atom": 3.19, "band_gap_eV": 0.0, "states_at_fermi_level_per_eV_per_atom": 0.42, "unenhanced_sommerfeld_coefficient_mJ_per_K2_per_mol_of_atoms": 1.0, "density_g_per_cm3": 4.58, "volume_Å3_per_atom": 21.14, "magnetic_order": "none", "dimensions_of_bonding": 3, "is_polar": false, "nearest_neighbours_Å": {"Al–Al": 2.79, "Ag–Al": 2.81, "Ca–Al": 3.26}, "neighbours": {"Ca": "6 Al (2 at 3.26 and 4 at 3.36 Å), 6 Ag at 3.29 Å and 4 Ca (2 at 3.42 and 2 at 3.49 Å)", "Ag": "4 Al at 2.81 Å, 2 Ag at 2.89 Å and 6 Ca at 3.29 Å [icosahedron]", "Al": "2 Al at 2.79 Å, 4 Ag at 2.81 Å and 6 Ca (2 at 3.26 and 4 at 3.36 Å) [icosahedron]"}, "lowest_mixture_of_other_formulas": [{"formula": "Ca2AgAl3", "space_group": "P6_3/mmc", "share_of_atoms": 0.5, "formation_energy_eV_per_atom": -0.367, "structure_is_from": "Alexandria"}, {"formula": "Ca2Ag3Al", "space_group": "P6_3/mmc", "share_of_atoms": 0.5, "formation_energy_eV_per_atom": -0.317, "structure_is_from": "Alexandria"}], "energy_above_that_mixture_meV_per_atom": -1}, "structure": {"cell": {"a": 5.588, "b": 5.776, "c": 7.861}, "sites": [["Ca", "4e", 0, 0.25, 0.6242], ["Ag", "4a", 0, 0, 0], ["Al", "4c", 0.25, 0.25, 0.25]], "relaxed_in": "r²SCAN", "before_relaxation": {"source": "a calculated one from the Alexandria database", "space_group": "Imma", "cell": {"a": 5.639, "b": 5.837, "c": 7.879}, "sites": [["Ca", "4e", 0, 0.25, 0.6232], ["Ag", "4a", 0, 0, 0], ["Al", "4c", 0.25, 0.25, 0.25]]}}, "notes_on_the_results": {"notes": ["Another structure of this formula, one built by analogy with a form of CaAuAl, in space group Pnma, lies 3 meV per atom above the crystal, which counts as a tie, and its volume is about 4% larger.", "No lower state came from starting with parallel or opposed spins."]}, "run_times": {"relaxation_and_ground_state": ["The learned potential PET-MAD, first guess at the structure, which DFT may not use (6 atoms): 19 s on 4 vCPUs (AMD EPYC).", "r²SCAN single point, 10 runs: from 6 s (6 atoms, 288 k-points, light settings) to 23 s (12 atoms, 144 k-points, spin-polarised, light settings) on 4 vCPUs (AMD EPYC), summing to 2.0 min.", "r²SCAN single point, 2 runs (12 atoms, spin-polarised, light settings): 11 s (144 k-points) and 12 s (160 k-points) on 16 vCPUs (AMD EPYC).", "r²SCAN relaxation (6 atoms, 300 k-points, 5 steps): 11 s on 4 vCPUs (AMD EPYC).", "r²SCAN relaxation (6 atoms, 9×9×9 k-mesh, 4 steps): 9 s on 16 vCPUs (AMD EPYC).", "r²SCAN single point with band energies (6 atoms, 7×7×7 k-mesh, bands at 244 k-points): 15 s on 4 vCPUs (AMD EPYC).", "Together these used 20 vCPU-minutes."]}}